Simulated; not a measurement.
{"formula": "C32H28Ag2F2N2O4", "space_group": "P-1", "property": "orbital make-up of the electronic states", "method": {"name": "r²SCAN+rVV10, with Löwdin's projections of the states", "program": "our DFT code", "known_error": "In our tests on 61 crystals, our DFT code and VASP agreed within 0.05 eV on a centre and 1 point on a share nine times in ten, but another choice of orbitals often changes a share by 10 to 60% of itself, and typically moves a centre by 0.1 eV, or by 0.3 for an early metal's d and 0.7 for a metal's p."}, "notes": ["Our DFT code projects the states on free atoms' orbitals, made orthogonal by Löwdin's method, and our own script averages over energy, so counts and shares are approximate.", "A shell's centre is the mean energy of the middle 80% of its filled states, over all its element's atoms, and its marks are the means around their 10% and 90% points. Its count includes its share of the bonds, so a formally empty shell has one too.", "Energies are from the valence-band top, and states are counted down to −12 eV. A shell may have gaps between its marks, so its centre is a mean and needn't be a level. Weight in a distant band can pull a mark far out, and the centre too.", "The shares of the highest filled and the lowest empty state are means over any states that are degenerate with them. Those within 0.3 eV can differ, since a flatter band nearby can outweigh that state.", "The rest of the states lies in shells that aren't named, such as most elements' outer s, or in no orbital, as between the atoms. Most metals' empty p shells aren't projected on, so their neighbours' counts and shares take in part of that weight.", "The remaining notes are on the crystal's structure and ground state.", "r²SCAN+rVV10 puts Cu's and Ag's filled d levels too high, so such a compound's gap is typically 0.6 to 1.1 eV too narrow, and can close."], "caution": "Some of these results are doubtful; see the notes after them.", "values": {"filled_shells": {"Ag 4d": {"electrons_per_atom": 9.8, "centre_eV": -1.96, "lower_mark_eV": -3.2, "upper_mark_eV": -0.5}, "C 2p": {"electrons_per_atom": 2.8, "centre_eV": -5.35, "lower_mark_eV": -9.9, "upper_mark_eV": -1.6}, "O 2p": {"electrons_per_atom": 4.7, "centre_eV": -3.78, "lower_mark_eV": -7.5, "upper_mark_eV": -0.9}, "N 2p": {"electrons_per_atom": 3.5, "centre_eV": -4.25, "lower_mark_eV": -8.5, "upper_mark_eV": -1.0}, "H 1s": {"electrons_per_atom": 0.7, "centre_eV": -6.07, "lower_mark_eV": -10.2, "upper_mark_eV": -3.1}, "F 2p": {"electrons_per_atom": 5.2, "centre_eV": -6.73, "lower_mark_eV": -10.0, "upper_mark_eV": -3.9}}, "shares_within_0.3_eV_of_the_valence_band_top_percent": {"Ag 4d": 57, "O 2p": 25, "N 2p": 7, "C 2p": 4, "H 1s": 2, "the rest": 6}, "shares_within_0.3_eV_of_the_conduction_band_bottom_percent": {"C 2p": 69, "N 2p": 23, "H 1s": 2, "F 2p": 1, "the rest": 5}, "shares_of_the_highest_filled_state_percent": {"Ag 4d": 55, "O 2p": 27, "N 2p": 7, "C 2p": 5, "H 1s": 2, "the rest": 5}, "shares_of_the_lowest_empty_state_percent": {"C 2p": 68, "N 2p": 22, "H 1s": 2, "F 2p": 1, "Ag 4d": 1, "the rest": 5}}, "structure": {"cell": {"a": 5.4, "b": 9.395, "c": 13.33, "alpha": 84.56, "beta": 85.42, "gamma": 81.65}, "sites": [["Ag", "2i", 0.2573, 0.0812, 0.491], ["C", "2i", 0.0823, 0.5563, 0.4785], ["C", "2i", 0.1113, 0.6955, 0.136], ["C", "2i", 0.0855, 0.3102, 0.2936], ["C", "2i", 0.1334, 0.7721, 0.2182], ["C", "2i", 0.1677, 0.6372, 0.5604], ["C", "2i", 0.285, 0.8976, 0.7799], ["C", "2i", 0.3066, 0.9067, 0.8824], ["C", "2i", 0.3068, 0.5927, 0.1045], ["C", "2i", 0.2976, 0.238, 0.2343], ["C", "2i", 0.2882, 0.2315, 0.1307], ["C", "2i", 0.3562, 0.7508, 0.2672], ["C", "2i", 0.3888, 0.8377, 0.3528], ["C", "2i", 0.4813, 0.8266, 0.7227], ["C", "2i", 0.5213, 0.8409, 0.9283], ["C", "2i", 0.4484, 0.3525, 0.7647], ["C", "2i", 0.5261, 0.5671, 0.1554], ["O", "2i", 0.1988, 0.9191, 0.3865], ["O", "2i", 0.394, 0.1775, 0.6158], ["N", "2i", 0.0464, 0.2809, 0.3884], ["H", "2i", 0.023, 0.1538, 0.7536], ["H", "2i", -0.0442, 0.3911, 0.2523], ["H", "2i", 0.0192, 0.3656, 0.5755], ["H", "2i", 0.0601, 0.2854, 0.903], ["H", "2i", 0.1158, 0.9446, 0.7439], ["H", "2i", 0.1534, 0.9627, 0.9276], ["H", "2i", 0.2499, 0.5047, 0.4373], ["H", "2i", 0.2755, 0.5615, 0.6141], ["H", "2i", 0.2898, 0.714, 0.5254], ["H", "2i", 0.2868, 0.5325, 0.0409], ["H", "2i", 0.2765, 0.3674, 0.7262], ["H", "2i", 0.3223, 0.5147, 0.8678], ["H", "2i", 0.4644, 0.8187, 0.6429], ["H", "2i", 0.5399, 0.8433, 0.0085], ["F", "2i", 0.0819, 0.2984, 0.0856]], "relaxed_in": "r²SCAN+rVV10", "starting_structure": "a measured one from the Crystallography Open Database"}, "ground_state": {"method": "r²SCAN+rVV10", "program": "our DFT code", "energy_above_hull_meV_per_atom": 235, "magnetic_order": "none"}, "notes_on_the_results": {"notes": ["What a shell has below the lowest energy that is counted, as in the 2s bands of N, O and F, is left out, so its count can be short. That limit may run through a band here, so the marks and centres of H 1s may depend on it.", "The remaining notes are on the crystal's structure and ground state.", "Its volume ends 9% smaller and its cell's b ends 9% shorter than in the measured structure from which it began. The calculation leaves out thermal and zero-point expansion."]}, "run_times": {"this_property": ["Our DFT code, r²SCAN+rVV10 single point with density of states (70 atoms, 45 k-points, 330-point k-mesh for the density of states): 3.3 min on 16 vCPUs (AMD EPYC)."]}}